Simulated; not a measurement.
{"material": "HfNi₂Ga on Ge(110)", "family": "metallic compounds on silicon and germanium", "design": {"semiconductor": "Ge", "face": "(110)", "contact": "HfNi2Ga"}, "name": "HfNi₂Ga on Ge(110)", "semiconductor": "Ge", "semiconductor_face": "(110)", "contact": "HfNi2Ga", "contact_structure": "relaxed from COD 1523077", "contact_space_group": "Fm-3m", "spin": "none, so any magnetic order is left out", "terminating_element": null, "segregated_element": null, "method": "Periodic cells of alternating semiconductor and contact, each with two interfaces and its own orientation of the contact, which takes the strain. The learned potential PET-MAD chose each cell's endings and arrangement. Our DFT code then relaxed all but the semiconductor's middle in r²SCAN (PAW, 480 eV). A barrier joins r²SCAN's Fermi level to the bulk's HSE06 band edges through the electrostatic potential in that middle, with spin–orbit coupling in the valence edge. It and the interface energy are means of the cell's two interfaces. The interface energy is against the bulk semiconductor and the strained contact, whose strain energy is the learned potential's, at the chemical potentials given, which are in the middle of any range that is left free, and against the pure element for any added atoms. That with no reservoir has each cell at the potentials that favour it least, of those that the two crystals allow. A relaxation has settled once its forces are under 0.12 eV/Å and the next step promises under 0.03 eV, or once they are under 0.35 eV/Å and two steps have gained under 0.03 eV.", "check_against_measurements": {"summary": "This method failed its comparison with measurements on such contacts. Against published barriers of 12 compound contacts on Si and Ge, half of them sputtered nitrides and most with one reading, it was 0.30 eV off (root mean square). The difference between two contacts was 0.36 eV off, which is worse than the 0.26 eV of predicting none, and had the right sign in only 7 of 18 pairs that differ by 0.2 eV or more. Three of the nitrides, including the worst miss, had an amorphous layer at the interface, which the calculation lacks, but it fails without them too. SiGe and interface energies are unchecked. So these values are this method's, and aren't known to be a real contact's.", "properties": {}}, "known_limit": "In the comparison with measurements, six of the seven contacts on Ge whose electron barriers were calculated under 0.35 eV measure 0.49 to 0.60 eV. So a low calculated electron barrier on Ge, or a high one for holes, is probably not a real contact's.", "notes": ["every interface is clean and at 0 K; the search lets the outer 3 to 4 Å of each crystal mix, which for a reactive metal can take up most or all of the contact, as that may be only 11 Å thick", "the search is short and can miss the lowest arrangement, and the barriers have no image lowering or band bending", "the k-mesh is shifted to leave out the zone's centre, so states at a band's very edge aren't sampled; a negative barrier means that the Fermi level lies in the band, and its size is rough", "VASP supplied the band edges' small steps from the k-mesh to the true extrema, and the spin–orbit shift"], "caution": "Some of these results are doubtful; see the notes after them.", "electron_barrier_eV": 0.38, "hole_barrier_eV": 0.27, "hse06_band_gap_eV": 0.65, "interface_energy_J_per_m2": 0.44, "interface_energy_with_no_reservoir_J_per_m2": 0.55, "values_are": "means over the cells", "cells_without_a_result": 0, "barrier_standard_error_eV": 0.08, "barrier_standard_error_is": "from these cells' scatter", "chemical_potentials_against_the_elements_eV": {"Ge": 0.0, "Hf": -0.74, "Ni": -0.37, "Ga": -0.74}, "cells": [{"contact_face": "(100)", "contact_strains_percent": [-0.1, -5.8], "area_angstrom2": 68.3, "formula": "Ga16Ge79Hf17Ni36", "electron_barrier_eV": 0.45, "hole_barrier_eV": 0.21, "interface_energy_J_per_m2": 0.79, "rough_electron_barriers_at_the_semiconductors_upper_and_lower_faces_from_the_field_in_its_middle_eV": [0.33, 0.56], "k_mesh": [6, 2, 1], "largest_force_eV_per_angstrom": 0.038, "relaxation_settled": true, "thickest_mixed_layer_angstrom": 0.6, "contact_atoms": 69, "contact_atoms_over_3.6_angstrom_from_the_semiconductors": 41, "structure_from_the_learned_potential": {"lattice_angstrom": [[0.0, 5.676, 0.0], [-12.04, 0.0, 0.0], [-5.063, 1.29, 39.381]], "species": ["Ni", "Ni", "Ni", "Ni", "Ni", "Ni", "Ni", "Ni", "Ga", "Ga", "Ga", "Ga", "Hf", "Hf", "Hf", "Hf", "Ni", "Ni", "Ni", "Ni", "Ge", "Ge", "Ge", "Ge", "Ge", "Ge", "Ge", "Ge", "Ge", "Ge", "Ge", "Ge", "Ge", "Ge", "Ge", "Ge", "Ge", "Ge", "Ge", "Ge", "Ge", "Ge", "Ge", "Ge", "Ge", "Ge", "Ge", "Ge", "Ge", "Ge", "Ge", "Ge", "Ge", "Ge", "Ge", "Ge", "Ge", "Ge", "Ge", "Ge", "Ge", "Ge", "Ge", "Ge", "Ge", "Ge", "Ge", "Ge", "Ge", "Ge", "Ge", "Ge", "Ge", "Ge", "Ge", "Ge", "Ge", "Ge", "Ge", "Ge", "Ge", "Ge", "Ge", "Ge", "Ge", "Ge", "Ge", "Ge", "Ge", "Ge", "Ge", "Ge", "Hf", "Ge", "Ge", "Ge", "Ge", "Ge", "Ge", "Ge", "Ni", "Ni", "Ni", "Ni", "Ni", "Ni", "Ni", "Ni", "Hf", "Hf", "Hf", "Hf", "Ga", "Ga", "Ga", "Ga", "Ni", "Ni", "Ni", "Ni", "Ni", "Ni", "Ni", "Ni", "Ga", "Ga", "Ga", "Ga", "Hf", "Hf", "Hf", "Hf", "Ni", "Ni", "Ni", "Ni", "Ni", "Ni", "Ni", "Ni", "Ga", "Ga", "Ga", "Ga", "Hf", "Hf", "Hf", "Hf"], "cartesian_positions_angstrom": [[-9.493, 5.011, -16.09], [-3.475, 2.092, -16.085], [-3.507, 4.904, -16.083], [-9.525, 2.201, -16.078], [-0.434, 4.953, -16.079], [-6.451, 2.152, -16.081], [-6.452, 4.943, -16.083], [-0.438, 2.159, -16.083], [-11.088, 0.808, -14.743], [-5.067, 0.624, -14.743], [-7.903, 3.623, -14.724], [-1.888, 3.48, -14.724], [-8.102, 0.8, -14.33], [-2.078, 0.625, -14.328], [-10.853, 3.679, -14.236], [-4.83, 3.431, -14.231], [-0.52, 2.24, -12.994], [-6.547, 4.874, -12.996], [-10.754, 0.506, -12.48], [-4.731, 0.914, -12.477], [-6.627, 2.462, -12.293], [-0.6, 4.632, -12.284], [-9.26, 2.344, -12.191], [-3.228, 4.757, -12.189], [-8.846, 4.79, -12.193], [-2.827, 2.308, -12.193], [-6.052, 1.305, -10.146], [-0.032, 0.115, -10.14], [-9.937, 1.378, -10.006], [-3.914, 0.049, -10.006], [-8.029, 5.521, -9.943], [-2.006, 1.579, -9.944], [-6.01, 2.747, -8.089], [-12.03, 4.346, -8.086], [-10.077, 2.85, -8.028], [-4.06, 4.248, -8.031], [-1.996, 2.946, -7.963], [-8.013, 4.152, -7.964], [-2.007, 1.419, -6.02], [-10.033, 1.419, -6.02], [-6.02, 1.419, -6.02], [0.0, 0.0, -6.02], [-8.027, 0.0, -6.02], [-4.013, 0.0, -6.02], [0.0, 4.257, -4.013], [-8.027, 4.257, -4.013], [-4.013, 4.257, -4.013], [-10.033, 2.838, -4.013], [-6.02, 2.838, -4.013], [-2.007, 2.838, -4.013], [-10.033, 1.419, -2.007], [-6.02, 1.419, -2.007], [-2.007, 1.419, -2.007], [-8.027, 0.0, -2.007], [-4.013, 0.0, -2.007], [0.0, 0.0, -2.007], [-8.027, 4.257, 0.0], [-4.013, 4.257, 0.0], [0.0, 4.257, 0.0], [-6.02, 2.838, 0.0], [-2.007, 2.838, 0.0], [-10.033, 2.838, 0.0], [-6.02, 1.419, 2.007], [-2.007, 1.419, 2.007], [-10.033, 1.419, 2.007], [-4.013, 0.0, 2.007], [0.0, 0.0, 2.007], [-8.027, 0.0, 2.007], [-4.013, 4.257, 4.013], [0.0, 4.257, 4.013], [-8.027, 4.257, 4.013], [-2.007, 2.838, 4.013], [-10.033, 2.838, 4.013], [-6.02, 2.838, 4.013], [-2.007, 1.419, 6.02], [-10.033, 1.419, 6.02], [-6.02, 1.419, 6.02], [0.0, 0.0, 6.02], [-8.027, 0.0, 6.02], [-4.013, 0.0, 6.02], [-4.014, 4.229, 7.974], [-6.048, 2.877, 7.978], [-1.982, 2.876, 7.979], [-12.014, 4.239, 8.048], [-8.058, 4.239, 8.048], [-10.036, 2.748, 8.137], [-4.015, 5.651, 9.949], [-6.039, 1.552, 10.015], [-1.99, 1.553, 10.016], [-7.886, 5.592, 10.105], [-0.143, 5.593, 10.108], [-10.033, 1.233, 10.169], [-4.018, 1.853, 11.963], [-4.021, 4.577, 12.277], [-7.077, 4.823, 12.435], [-0.954, 4.824, 12.436], [-10.033, 2.119, 12.49], [-6.818, 1.838, 12.573], [-1.216, 1.839, 12.577], [-10.034, 4.71, 12.653], [-2.724, 0.365, 13.705], [-5.315, 0.365, 13.706], [-8.278, 3.262, 13.726], [-11.792, 3.265, 13.726], [-2.509, 3.376, 13.815], [-5.526, 3.372, 13.816], [-8.6, 0.606, 13.835], [-11.466, 0.606, 13.83], [-4.016, 1.926, 15.431], [-10.036, 2.055, 15.467], [-0.996, 4.823, 15.468], [-7.031, 4.815, 15.472], [-4.016, 4.775, 15.492], [-10.035, 4.864, 15.497], [-7.019, 1.986, 15.522], [-1.006, 1.99, 15.522], [-11.534, 0.598, 17.009], [-8.538, 0.592, 16.993], [-5.496, 3.397, 17.001], [-2.534, 3.404, 16.99], [-5.531, 0.567, 17.008], [-2.497, 0.572, 17.004], [-11.533, 3.447, 17.046], [-8.537, 3.441, 17.05], [-10.032, 2.007, 18.601], [-7.018, 4.833, 18.597], [-4.012, 1.995, 18.592], [-1.009, 4.844, 18.597], [-1.013, 2.011, 18.596], [-10.031, 4.856, 18.607], [-7.023, 1.992, 18.596], [-4.011, 4.837, 18.596], [-8.522, 3.405, 20.171], [-5.522, 0.582, 20.191], [-2.504, 3.432, 20.187], [-11.551, 0.597, 20.163], [-11.551, 3.425, 20.186], [-8.518, 0.579, 20.194], [-5.525, 3.415, 20.162], [-2.51, 0.603, 20.183], [-10.036, 4.824, 21.741], [-7.016, 1.986, 21.776], [-4.017, 4.858, 21.746], [-0.997, 2.022, 21.776], [-1.006, 4.862, 21.701], [-10.032, 1.988, 21.705], [-7.026, 4.82, 21.701], [-4.013, 2.022, 21.707]]}, "structure_relaxed_in_r2scan": {"lattice_angstrom": [[0.0, 5.676, 0.0], [-12.04, 0.0, 0.0], [-5.083, 1.283, 39.469]], "species": ["Ni", "Ni", "Ni", "Ni", "Ni", "Ni", "Ni", "Ni", "Ga", "Ga", "Ga", "Ga", "Hf", "Hf", "Hf", "Hf", "Ni", "Ni", "Ni", "Ni", "Ge", "Ge", "Ge", "Ge", "Ge", "Ge", "Ge", "Ge", "Ge", "Ge", "Ge", "Ge", "Ge", "Ge", "Ge", "Ge", "Ge", "Ge", "Ge", "Ge", "Ge", "Ge", "Ge", "Ge", "Ge", "Ge", "Ge", "Ge", "Ge", "Ge", "Ge", "Ge", "Ge", "Ge", "Ge", "Ge", "Ge", "Ge", "Ge", "Ge", "Ge", "Ge", "Ge", "Ge", "Ge", "Ge", "Ge", "Ge", "Ge", "Ge", "Ge", "Ge", "Ge", "Ge", "Ge", "Ge", "Ge", "Ge", "Ge", "Ge", "Ge", "Ge", "Ge", "Ge", "Ge", "Ge", "Ge", "Ge", "Ge", "Ge", "Ge", "Ge", "Hf", "Ge", "Ge", "Ge", "Ge", "Ge", "Ge", "Ge", "Ni", "Ni", "Ni", "Ni", "Ni", "Ni", "Ni", "Ni", "Hf", "Hf", "Hf", "Hf", "Ga", "Ga", "Ga", "Ga", "Ni", "Ni", "Ni", "Ni", "Ni", "Ni", "Ni", "Ni", "Ga", "Ga", "Ga", "Ga", "Hf", "Hf", "Hf", "Hf", "Ni", "Ni", "Ni", "Ni", "Ni", "Ni", "Ni", "Ni", "Ga", "Ga", "Ga", "Ga", "Hf", "Hf", "Hf", "Hf"], "cartesian_positions_angstrom": [[-9.473, 5.04, -16.102], [-3.448, 2.047, -16.098], [-3.475, 4.924, -16.101], [-9.491, 2.176, -16.103], [-0.424, 4.959, -16.08], [-6.456, 2.122, -16.079], [-6.45, 4.949, -16.081], [-0.421, 2.162, -16.084], [-11.075, 0.826, -14.712], [-5.055, 0.596, -14.709], [-7.909, 3.613, -14.741], [-1.89, 3.48, -14.74], [-8.073, 0.794, -14.335], [-2.052, 0.624, -14.335], [-10.815, 3.709, -14.251], [-4.795, 3.387, -14.262], [-0.498, 2.294, -13.079], [-6.516, 4.799, -13.09], [-10.784, 0.486, -12.439], [-4.766, 0.936, -12.438], [-6.569, 2.526, -12.216], [-0.554, 4.572, -12.216], [-9.22, 2.327, -12.209], [-3.208, 4.767, -12.209], [-8.809, 4.835, -12.19], [-2.792, 2.259, -12.192], [-6.072, 1.314, -10.102], [-0.055, 0.104, -10.102], [-9.955, 1.407, -9.997], [-3.934, 0.009, -9.995], [-8.064, 5.557, -9.918], [-2.045, 1.538, -9.918], [-6.014, 2.751, -8.065], [-12.034, 4.343, -8.064], [-10.086, 2.861, -8.018], [-4.065, 4.233, -8.016], [-1.997, 2.94, -7.963], [-8.017, 4.154, -7.963], [-2.007, 1.419, -6.02], [-10.033, 1.419, -6.02], [-6.02, 1.419, -6.02], [0.0, 0.0, -6.02], [-8.027, 0.0, -6.02], [-4.013, 0.0, -6.02], [0.0, 4.257, -4.013], [-8.027, 4.257, -4.013], [-4.013, 4.257, -4.013], [-10.033, 2.838, -4.013], [-6.02, 2.838, -4.013], [-2.007, 2.838, -4.013], [-10.033, 1.419, -2.007], [-6.02, 1.419, -2.007], [-2.007, 1.419, -2.007], [-8.027, 0.0, -2.007], [-4.013, 0.0, -2.007], [0.0, 0.0, -2.007], [-8.027, 4.257, 0.0], [-4.013, 4.257, 0.0], [0.0, 4.257, 0.0], [-6.02, 2.838, 0.0], [-2.007, 2.838, 0.0], [-10.033, 2.838, 0.0], [-6.02, 1.419, 2.007], [-2.007, 1.419, 2.007], [-10.033, 1.419, 2.007], [-4.013, 0.0, 2.007], [0.0, 0.0, 2.007], [-8.027, 0.0, 2.007], [-4.013, 4.257, 4.013], [0.0, 4.257, 4.013], [-8.027, 4.257, 4.013], [-2.007, 2.838, 4.013], [-10.033, 2.838, 4.013], [-6.02, 2.838, 4.013], [-2.007, 1.419, 6.02], [-10.033, 1.419, 6.02], [-6.02, 1.419, 6.02], [0.0, 0.0, 6.02], [-8.027, 0.0, 6.02], [-4.013, 0.0, 6.02], [-4.013, 4.22, 7.967], [-6.036, 2.857, 7.975], [-1.99, 2.857, 7.977], [-12.023, 4.23, 8.041], [-8.043, 4.23, 8.042], [-10.033, 2.76, 8.12], [-4.013, 5.59, 9.982], [-6.026, 1.532, 10.009], [-2.002, 1.53, 10.009], [-7.879, 5.589, 10.093], [-0.15, 5.586, 10.094], [-10.035, 1.225, 10.135], [-4.019, 1.93, 11.928], [-4.009, 4.717, 12.376], [-7.085, 4.859, 12.45], [-0.95, 4.86, 12.452], [-10.033, 2.066, 12.484], [-6.904, 1.931, 12.531], [-1.13, 1.934, 12.527], [-10.036, 4.744, 12.511], [-2.669, 0.509, 13.724], [-5.361, 0.5, 13.718], [-8.397, 3.341, 13.757], [-11.676, 3.342, 13.753], [-2.519, 3.41, 13.759], [-5.509, 3.413, 13.748], [-8.592, 0.587, 13.803], [-11.482, 0.593, 13.797], [-4.021, 2.0, 15.4], [-10.038, 2.026, 15.428], [-0.999, 4.836, 15.425], [-7.026, 4.829, 15.426], [-4.019, 4.826, 15.448], [-10.035, 4.846, 15.416], [-7.022, 1.988, 15.459], [-1.01, 1.989, 15.458], [-11.526, 0.584, 16.996], [-8.546, 0.569, 16.982], [-5.519, 3.427, 17.0], [-2.516, 3.438, 16.978], [-5.521, 0.582, 16.976], [-2.514, 0.585, 16.969], [-11.528, 3.448, 17.0], [-8.546, 3.444, 16.998], [-10.039, 2.002, 18.605], [-7.025, 4.836, 18.6], [-4.02, 2.005, 18.596], [-1.01, 4.845, 18.596], [-1.017, 2.009, 18.598], [-10.034, 4.84, 18.62], [-7.032, 1.995, 18.599], [-4.013, 4.85, 18.612], [-8.538, 3.379, 20.222], [-5.54, 0.581, 20.234], [-2.515, 3.43, 20.221], [-11.564, 0.59, 20.185], [-11.549, 3.415, 20.23], [-8.515, 0.576, 20.22], [-5.524, 3.416, 20.187], [-2.511, 0.618, 20.225], [-10.043, 4.81, 21.812], [-7.022, 1.969, 21.832], [-4.021, 4.856, 21.812], [-1.009, 2.023, 21.828], [-1.01, 4.864, 21.76], [-10.049, 1.966, 21.771], [-7.032, 4.801, 21.763], [-4.029, 2.023, 21.774]]}}, {"contact_face": "(110)", "contact_strains_percent": [-5.8, -5.8], "area_angstrom2": 45.6, "formula": "Ga12Ge52Hf12Ni24", "electron_barrier_eV": 0.22, "hole_barrier_eV": 0.43, "interface_energy_J_per_m2": 0.21, "k_mesh": [4, 4, 1], "largest_force_eV_per_angstrom": 0.083, "relaxation_settled": true, "thickest_mixed_layer_angstrom": 0.0, "contact_atoms": 48, "contact_atoms_over_3.6_angstrom_from_the_semiconductors": 32, "structure_from_the_learned_potential": {"lattice_angstrom": [[4.013, 5.676, 0.0], [-4.013, 5.676, 0.0], [1.998, 3.207, 40.031]], "species": ["Ni", "Ni", "Ga", "Ga", "Ni", "Hf", "Hf", "Ni", "Ni", "Ni", "Hf", "Hf", "Ga", "Ga", "Ni", "Ni", "Ge", "Ge", "Ge", "Ge", "Ge", "Ge", "Ge", "Ge", "Ge", "Ge", "Ge", "Ge", "Ge", "Ge", "Ge", "Ge", "Ge", "Ge", "Ge", "Ge", "Ge", "Ge", "Ge", "Ge", "Ge", "Ge", "Ge", "Ge", "Ge", "Ge", "Ge", "Ge", "Ge", "Ge", "Ge", "Ge", "Ge", "Ge", "Ge", "Ge", "Ge", "Ge", "Ge", "Ge", "Ge", "Ge", "Ge", "Ge", "Ge", "Ge", "Ge", "Ge", "Ni", "Ni", "Ga", "Ga", "Hf", "Hf", "Ni", "Ni", "Hf", "Hf", "Ni", "Ni", "Ga", "Ga", "Ni", "Ni", "Ni", "Ni", "Ga", "Ga", "Hf", "Hf", "Ni", "Ni", "Ni", "Ni", "Ga", "Ga", "Hf", "Hf", "Ni", "Ni"], "cartesian_positions_angstrom": [[0.008, 9.449, -16.871], [0.008, 3.782, -16.885], [2.015, 8.074, -16.594], [-2.0, 8.075, -16.597], [0.006, 6.756, -16.69], [2.014, 5.184, -16.228], [-1.996, 5.18, -16.226], [0.007, 1.081, -16.678], [2.016, 7.059, -14.352], [-2.0, 7.058, -14.353], [0.01, 8.652, -14.432], [0.011, 2.981, -14.436], [0.007, 5.787, -14.256], [0.007, 11.461, -14.255], [2.014, 4.668, -13.436], [-1.999, 4.667, -13.436], [-1.999, 8.181, -12.336], [2.017, 8.181, -12.335], [0.009, 4.314, -12.016], [0.009, 9.99, -12.016], [-2.002, 7.106, -10.097], [2.011, 7.106, -10.097], [0.004, 11.354, -9.992], [0.004, 5.679, -9.993], [-2.005, 8.502, -8.056], [2.009, 8.502, -8.055], [0.002, 4.244, -8.01], [0.002, 9.919, -8.01], [-2.007, 7.095, -6.02], [2.007, 7.095, -6.02], [-4.013, 5.676, -6.02], [0.0, 5.676, -6.02], [0.0, 9.932, -4.013], [0.0, 4.257, -4.013], [-2.007, 8.514, -4.013], [-2.007, 2.838, -4.013], [-2.007, 7.095, -2.007], [2.007, 7.095, -2.007], [-4.013, 5.676, -2.007], [0.0, 5.676, -2.007], [0.0, 9.932, 0.0], [0.0, 4.257, 0.0], [-2.007, 8.514, 0.0], [-2.007, 2.838, 0.0], [-2.007, 7.095, 2.007], [2.007, 7.095, 2.007], [-4.013, 5.676, 2.007], [0.0, 5.676, 2.007], [0.0, 9.932, 4.013], [0.0, 4.257, 4.013], [-2.007, 8.514, 4.013], [-2.007, 2.838, 4.013], [-2.007, 7.095, 6.02], [2.007, 7.095, 6.02], [-4.013, 5.676, 6.02], [0.0, 5.676, 6.02], [-0.003, 4.24, 8.006], [-0.003, 9.916, 8.006], [-2.01, 8.5, 8.058], [2.003, 8.5, 8.059], [-0.003, 11.351, 9.987], [-0.001, 5.675, 9.987], [-2.008, 7.098, 10.098], [2.006, 7.1, 10.101], [-0.003, 9.982, 12.004], [-0.0, 4.307, 12.004], [2.009, 8.169, 12.343], [-2.006, 8.168, 12.339], [-2.011, 4.663, 13.419], [2.002, 4.656, 13.424], [-0.006, 11.477, 14.208], [-0.001, 5.801, 14.211], [0.0, 2.992, 14.439], [-0.002, 8.666, 14.438], [2.002, 7.058, 14.37], [-2.012, 7.065, 14.368], [2.008, 5.15, 16.218], [-2.007, 5.132, 16.179], [0.002, 1.073, 16.569], [-0.003, 6.746, 16.573], [2.007, 8.091, 16.611], [-2.008, 8.09, 16.628], [-0.0, 3.751, 16.912], [-0.001, 9.42, 16.909], [2.004, 6.536, 18.396], [-2.006, 6.443, 18.348], [-0.004, 5.228, 18.82], [0.002, 10.905, 18.803], [0.04, 2.327, 19.082], [-0.04, 8.005, 19.083], [-2.008, 3.845, 18.684], [2.006, 3.937, 18.669], [-0.008, 4.079, 21.526], [0.005, 9.732, 21.539], [2.007, 8.465, 21.149], [-2.008, 8.475, 21.2], [2.018, 5.609, 20.925], [-2.014, 5.616, 20.919], [0.0, 7.112, 21.534], [0.002, 1.454, 21.54]]}, "structure_relaxed_in_r2scan": {"lattice_angstrom": [[4.013, 5.676, 0.0], [-4.013, 5.676, 0.0], [1.998, 3.189, 40.007]], "species": ["Ni", "Ni", "Ga", "Ga", "Ni", "Hf", "Hf", "Ni", "Ni", "Ni", "Hf", "Hf", "Ga", "Ga", "Ni", "Ni", "Ge", "Ge", "Ge", "Ge", "Ge", "Ge", "Ge", "Ge", "Ge", "Ge", "Ge", "Ge", "Ge", "Ge", "Ge", "Ge", "Ge", "Ge", "Ge", "Ge", "Ge", "Ge", "Ge", "Ge", "Ge", "Ge", "Ge", "Ge", "Ge", "Ge", "Ge", "Ge", "Ge", "Ge", "Ge", "Ge", "Ge", "Ge", "Ge", "Ge", "Ge", "Ge", "Ge", "Ge", "Ge", "Ge", "Ge", "Ge", "Ge", "Ge", "Ge", "Ge", "Ni", "Ni", "Ga", "Ga", "Hf", "Hf", "Ni", "Ni", "Hf", "Hf", "Ni", "Ni", "Ga", "Ga", "Ni", "Ni", "Ni", "Ni", "Ga", "Ga", "Hf", "Hf", "Ni", "Ni", "Ni", "Ni", "Ga", "Ga", "Hf", "Hf", "Ni", "Ni"], "cartesian_positions_angstrom": [[0.005, 9.411, -16.872], [0.006, 3.755, -16.879], [2.012, 8.054, -16.591], [-2.001, 8.055, -16.598], [0.004, 6.749, -16.7], [2.015, 5.185, -16.215], [-2.004, 5.179, -16.215], [0.007, 1.087, -16.688], [2.014, 7.04, -14.305], [-2.003, 7.04, -14.31], [0.006, 8.636, -14.458], [0.006, 2.965, -14.463], [0.005, 5.749, -14.267], [0.006, 11.423, -14.26], [2.011, 4.667, -13.372], [-2.001, 4.667, -13.372], [-2.002, 8.184, -12.297], [2.014, 8.185, -12.295], [0.006, 4.284, -11.993], [0.006, 9.958, -11.992], [-2.004, 7.116, -10.065], [2.01, 7.116, -10.064], [0.003, 11.364, -9.992], [0.003, 5.689, -9.993], [-2.005, 8.515, -8.036], [2.009, 8.515, -8.035], [0.002, 4.259, -8.006], [0.002, 9.934, -8.005], [-2.007, 7.095, -6.02], [2.007, 7.095, -6.02], [-4.013, 5.676, -6.02], [0.0, 5.676, -6.02], [0.0, 9.932, -4.013], [0.0, 4.257, -4.013], [-2.007, 8.514, -4.013], [-2.007, 2.838, -4.013], [-2.007, 7.095, -2.007], [2.007, 7.095, -2.007], [-4.013, 5.676, -2.007], [0.0, 5.676, -2.007], [0.0, 9.932, 0.0], [0.0, 4.257, 0.0], [-2.007, 8.514, 0.0], [-2.007, 2.838, 0.0], [-2.007, 7.095, 2.007], [2.007, 7.095, 2.007], [-4.013, 5.676, 2.007], [0.0, 5.676, 2.007], [0.0, 9.932, 4.013], [0.0, 4.257, 4.013], [-2.007, 8.514, 4.013], [-2.007, 2.838, 4.013], [-2.007, 7.095, 6.02], [2.007, 7.095, 6.02], [-4.013, 5.676, 6.02], [0.0, 5.676, 6.02], [-0.002, 4.254, 8.002], [-0.002, 9.929, 8.001], [-2.009, 8.51, 8.042], [2.005, 8.51, 8.042], [-0.004, 11.352, 9.99], [-0.003, 5.677, 9.99], [-2.01, 7.106, 10.076], [2.004, 7.106, 10.076], [-0.005, 9.947, 11.987], [-0.003, 4.273, 11.989], [2.004, 8.166, 12.315], [-2.01, 8.165, 12.316], [-2.011, 4.66, 13.378], [2.002, 4.653, 13.385], [-0.006, 11.434, 14.227], [-0.003, 5.758, 14.233], [-0.005, 2.982, 14.448], [-0.003, 8.655, 14.447], [2.003, 7.041, 14.344], [-2.012, 7.05, 14.352], [2.006, 5.171, 16.246], [-2.013, 5.147, 16.205], [0.006, 1.119, 16.532], [-0.012, 6.786, 16.541], [2.004, 8.092, 16.614], [-2.01, 8.098, 16.643], [-0.002, 3.738, 16.891], [-0.004, 9.401, 16.891], [2.002, 6.551, 18.418], [-2.008, 6.445, 18.362], [-0.004, 5.257, 18.792], [-0.002, 10.935, 18.767], [0.044, 2.349, 19.086], [-0.05, 8.026, 19.09], [-2.01, 3.89, 18.676], [2.003, 3.988, 18.663], [-0.01, 4.035, 21.492], [0.004, 9.684, 21.504], [2.005, 8.439, 21.133], [-2.011, 8.453, 21.196], [2.017, 5.583, 20.899], [-2.022, 5.586, 20.89], [-0.005, 7.1, 21.524], [-0.001, 1.449, 21.533]]}}, {"contact_face": "(110)", "contact_strains_percent": [-5.8, -5.8], "area_angstrom2": 68.3, "formula": "Ga17Ge84Hf18Ni36", "electron_barrier_eV": 0.48, "hole_barrier_eV": 0.17, "interface_energy_J_per_m2": 0.32, "k_mesh": [4, 4, 1], "largest_force_eV_per_angstrom": 0.08, "relaxation_settled": true, "thickest_mixed_layer_angstrom": 1.8, "contact_atoms": 71, "contact_atoms_over_3.6_angstrom_from_the_semiconductors": 44, "structure_from_the_learned_potential": {"lattice_angstrom": [[4.013, 5.676, 0.0], [-8.027, 5.676, 0.0], [1.505, -5.081, 41.964]], "species": ["Ga", "Ga", "Ga", "Ni", "Hf", "Ni", "Ni", "Hf", "Ni", "Hf", "Ni", "Ni", "Ga", "Ni", "Ni", "Ni", "Ga", "Ge", "Hf", "Hf", "Ni", "Ni", "Ge", "Ni", "Hf", "Ge", "Ge", "Ge", "Ge", "Ge", "Ge", "Ge", "Ge", "Ge", "Ge", "Ge", "Ge", "Ge", "Ge", "Ge", "Ge", "Ge", "Ge", "Ge", "Ge", "Ge", "Ge", "Ge", "Ge", "Ge", "Ge", "Ge", "Ge", "Ge", "Ge", "Ge", "Ge", "Ge", "Ge", "Ge", "Ge", "Ge", "Ge", "Ge", "Ge", "Ge", "Ge", "Ge", "Ge", "Ge", "Ge", "Ge", "Ge", "Ge", "Ge", "Ge", "Ge", "Ge", "Ge", "Ge", "Ge", "Ge", "Ge", "Ge", "Ge", "Ge", "Ge", "Ge", "Ge", "Ge", "Ge", "Ge", "Ge", "Ge", "Ge", "Ge", "Ge", "Ge", "Ge", "Ge", "Ge", "Ge", "Ge", "Ge", "Ge", "Ge", "Ge", "Ni", "Ni", "Hf", "Hf", "Ga", "Hf", "Ni", "Ni", "Ga", "Ni", "Ni", "Ga", "Ni", "Ni", "Hf", "Ni", "Ni", "Hf", "Ni", "Hf", "Ga", "Ga", "Ga", "Ni", "Hf", "Hf", "Hf", "Ni", "Ni", "Ni", "Ga", "Ga", "Ga", "Ni", "Ni", "Ni", "Hf", "Hf", "Hf", "Ni", "Ni", "Ni", "Ga", "Ga", "Ga", "Ni", "Ni", "Ni"], "cartesian_positions_angstrom": [[-5.426, 4.486, -18.433], [0.07, 6.314, -18.64], [1.26, 2.691, -18.358], [2.079, 5.106, -18.595], [-1.408, 1.941, -18.812], [-1.987, 7.711, -18.474], [-7.433, 5.973, -18.581], [-2.412, 5.187, -18.334], [-4.863, 6.802, -18.406], [-3.996, 9.287, -17.945], [-3.635, 2.981, -18.305], [0.018, 4.342, -16.96], [-3.521, 7.059, -16.483], [-0.245, 1.669, -16.577], [-4.033, 4.678, -16.372], [-5.864, 8.308, -16.17], [2.401, 5.203, -16.159], [-2.089, 3.224, -16.256], [-0.858, 7.986, -16.125], [-6.325, 5.756, -16.072], [-1.9, 5.521, -15.394], [-3.7, 9.242, -15.279], [0.256, 5.769, -14.589], [-1.921, 1.51, -14.59], [0.208, 3.0, -14.437], [-4.101, 5.26, -14.147], [-5.227, 7.543, -14.056], [-2.542, 7.434, -14.002], [3.952, 5.736, -14.011], [-2.012, 2.616, -12.449], [-0.068, 4.385, -12.154], [-3.971, 4.092, -12.03], [2.031, 2.939, -11.952], [-4.022, 10.067, -11.933], [-2.072, 8.55, -11.893], [-1.984, 1.49, -10.186], [-4.01, 5.623, -10.078], [0.022, 5.71, -10.076], [-6.005, 7.084, -10.024], [-2.027, 7.058, -9.981], [-0.014, 0.07, -9.948], [-2.014, 2.826, -8.085], [0.004, 4.256, -8.062], [-6.006, 8.513, -8.027], [-4.016, 4.254, -8.035], [-2.011, 8.512, -8.007], [-4.012, 9.939, -8.005], [-2.007, 7.095, -6.02], [-6.02, 7.095, -6.02], [2.007, 7.095, -6.02], [-4.013, 5.676, -6.02], [-8.027, 5.676, -6.02], [0.0, 5.676, -6.02], [-4.013, 4.257, -4.013], [-4.013, 9.932, -4.013], [0.0, 4.257, -4.013], [-2.007, 8.514, -4.013], [-6.02, 8.514, -4.013], [-2.007, 2.838, -4.013], [-2.007, 7.095, -2.007], [-6.02, 7.095, -2.007], [2.007, 7.095, -2.007], [-4.013, 5.676, -2.007], [-8.027, 5.676, -2.007], [0.0, 5.676, -2.007], [-4.013, 4.257, 0.0], [-4.013, 9.932, 0.0], [0.0, 4.257, 0.0], [-2.007, 8.514, 0.0], [-6.02, 8.514, 0.0], [-2.007, 2.838, 0.0], [-2.007, 7.095, 2.007], [-6.02, 7.095, 2.007], [2.007, 7.095, 2.007], [-4.013, 5.676, 2.007], [-8.027, 5.676, 2.007], [0.0, 5.676, 2.007], [-4.013, 4.257, 4.013], [-4.013, 9.932, 4.013], [0.0, 4.257, 4.013], [-2.007, 8.514, 4.013], [-6.02, 8.514, 4.013], [-2.007, 2.838, 4.013], [-2.007, 7.095, 6.02], [-6.02, 7.095, 6.02], [2.007, 7.095, 6.02], [-4.013, 5.676, 6.02], [-8.027, 5.676, 6.02], [0.0, 5.676, 6.02], [-2.01, 8.612, 7.927], [-0.005, 4.21, 8.018], [-3.986, 4.292, 8.067], [-6.022, 8.484, 8.034], [-4.048, 9.961, 8.061], [-2.018, 2.794, 8.096], [-1.97, 7.185, 9.85], [-0.055, 5.687, 9.966], [-3.933, 5.738, 10.081], [-6.014, 7.044, 10.031], [1.987, 7.064, 10.178], [-4.023, 11.302, 10.153], [-1.758, 8.468, 11.912], [-0.676, 4.75, 12.149], [-6.068, 8.465, 11.997], [-3.942, 4.538, 12.277], [-3.977, 9.919, 12.232], [-2.016, 2.429, 12.438], [-1.108, 6.656, 13.484], [0.141, 2.968, 13.441], [-3.454, 7.568, 13.914], [3.041, 6.357, 14.534], [-6.342, 6.895, 14.076], [-2.19, 4.287, 14.548], [2.519, 3.708, 14.157], [-4.547, 5.406, 14.486], [0.542, 5.117, 14.519], [0.896, 7.559, 14.503], [-3.155, 10.213, 14.443], [-1.12, 8.887, 14.589], [-4.919, 7.583, 15.951], [-4.092, 3.638, 16.768], [0.701, 2.928, 16.288], [1.223, 5.458, 17.01], [-2.709, 8.514, 16.451], [-0.815, 6.818, 16.31], [-0.315, 0.744, 17.111], [-6.098, 5.369, 16.646], [-4.765, 9.881, 16.504], [-3.346, 5.9, 16.721], [-2.128, 2.231, 16.767], [-1.355, 4.523, 17.082], [-2.765, 3.835, 19.237], [-4.284, 7.867, 18.53], [2.388, 6.288, 19.245], [-0.416, 2.831, 18.629], [-2.203, 6.418, 18.901], [-3.564, 10.278, 18.793], [-1.584, 8.865, 18.697], [-6.816, 6.854, 19.086], [-0.188, 5.108, 19.25], [1.864, 3.763, 18.763], [0.186, 7.319, 18.51], [-4.753, 5.444, 19.0], [-5.998, 4.816, 21.261], [0.685, 3.183, 21.177], [-0.647, 7.256, 21.108], [-3.674, 3.818, 21.829], [-5.34, 7.305, 20.986], [1.417, 5.594, 21.608], [-4.756, 9.821, 20.955], [-1.937, 2.254, 21.596], [-3.297, 6.018, 21.154], [-1.293, 4.719, 21.57], [-2.991, 8.27, 20.636], [0.022, 0.765, 21.331]]}, "structure_relaxed_in_r2scan": {"lattice_angstrom": [[4.013, 5.676, 0.0], [-8.027, 5.676, 0.0], [1.533, -5.069, 41.99]], "species": ["Ga", "Ga", "Ga", "Ni", "Hf", "Ni", "Ni", "Hf", "Ni", "Hf", "Ni", "Ni", "Ga", "Ni", "Ni", "Ni", "Ga", "Ge", "Hf", "Hf", "Ni", "Ni", "Ge", "Ni", "Hf", "Ge", "Ge", "Ge", "Ge", "Ge", "Ge", "Ge", "Ge", "Ge", "Ge", "Ge", "Ge", "Ge", "Ge", "Ge", "Ge", "Ge", "Ge", "Ge", "Ge", "Ge", "Ge", "Ge", "Ge", "Ge", "Ge", "Ge", "Ge", "Ge", "Ge", "Ge", "Ge", "Ge", "Ge", "Ge", "Ge", "Ge", "Ge", "Ge", "Ge", "Ge", "Ge", "Ge", "Ge", "Ge", "Ge", "Ge", "Ge", "Ge", "Ge", "Ge", "Ge", "Ge", "Ge", "Ge", "Ge", "Ge", "Ge", "Ge", "Ge", "Ge", "Ge", "Ge", "Ge", "Ge", "Ge", "Ge", "Ge", "Ge", "Ge", "Ge", "Ge", "Ge", "Ge", "Ge", "Ge", "Ge", "Ge", "Ge", "Ge", "Ge", "Ge", "Ni", "Ni", "Hf", "Hf", "Ga", "Hf", "Ni", "Ni", "Ga", "Ni", "Ni", "Ga", "Ni", "Ni", "Hf", "Ni", "Ni", "Hf", "Ni", "Hf", "Ga", "Ga", "Ga", "Ni", "Hf", "Hf", "Hf", "Ni", "Ni", "Ni", "Ga", "Ga", "Ga", "Ni", "Ni", "Ni", "Hf", "Hf", "Hf", "Ni", "Ni", "Ni", "Ga", "Ga", "Ga", "Ni", "Ni", "Ni"], "cartesian_positions_angstrom": [[-5.423, 4.498, -18.393], [0.039, 6.316, -18.664], [1.227, 2.692, -18.347], [2.026, 5.078, -18.581], [-1.453, 1.908, -18.83], [-1.966, 7.712, -18.479], [-7.448, 5.977, -18.577], [-2.413, 5.177, -18.318], [-4.93, 6.826, -18.431], [-3.988, 9.29, -17.964], [-3.636, 2.98, -18.294], [0.04, 4.354, -16.864], [-3.538, 7.047, -16.527], [-0.28, 1.671, -16.6], [-4.027, 4.681, -16.344], [-5.874, 8.347, -16.166], [2.427, 5.21, -16.154], [-2.109, 3.218, -16.262], [-0.92, 8.05, -16.124], [-6.367, 5.745, -16.052], [-1.885, 5.536, -15.382], [-3.695, 9.213, -15.289], [0.254, 5.781, -14.576], [-1.93, 1.5, -14.576], [0.186, 2.946, -14.433], [-4.125, 5.28, -14.135], [-5.229, 7.547, -14.066], [-2.531, 7.438, -13.988], [3.928, 5.656, -13.981], [-2.0, 2.619, -12.438], [-0.039, 4.38, -12.158], [-3.95, 4.114, -12.019], [2.038, 2.929, -11.939], [-4.018, 10.056, -11.886], [-2.051, 8.55, -11.879], [-1.972, 1.494, -10.173], [-4.0, 5.626, -10.057], [0.037, 5.715, -10.062], [-5.997, 7.086, -10.013], [-2.018, 7.061, -9.976], [-0.004, 0.07, -9.916], [-2.015, 2.832, -8.08], [0.01, 4.25, -8.054], [-5.998, 8.513, -8.022], [-4.014, 4.255, -8.026], [-2.002, 8.506, -8.003], [-4.001, 9.936, -7.991], [-2.007, 7.095, -6.02], [-6.02, 7.095, -6.02], [2.007, 7.095, -6.02], [-4.013, 5.676, -6.02], [-8.027, 5.676, -6.02], [0.0, 5.676, -6.02], [-4.013, 4.257, -4.013], [-4.013, 9.932, -4.013], [0.0, 4.257, -4.013], [-2.007, 8.514, -4.013], [-6.02, 8.514, -4.013], [-2.007, 2.838, -4.013], [-2.007, 7.095, -2.007], [-6.02, 7.095, -2.007], [2.007, 7.095, -2.007], [-4.013, 5.676, -2.007], [-8.027, 5.676, -2.007], [0.0, 5.676, -2.007], [-4.013, 4.257, 0.0], [-4.013, 9.932, 0.0], [0.0, 4.257, 0.0], [-2.007, 8.514, 0.0], [-6.02, 8.514, 0.0], [-2.007, 2.838, 0.0], [-2.007, 7.095, 2.007], [-6.02, 7.095, 2.007], [2.007, 7.095, 2.007], [-4.013, 5.676, 2.007], [-8.027, 5.676, 2.007], [0.0, 5.676, 2.007], [-4.013, 4.257, 4.013], [-4.013, 9.932, 4.013], [0.0, 4.257, 4.013], [-2.007, 8.514, 4.013], [-6.02, 8.514, 4.013], [-2.007, 2.838, 4.013], [-2.007, 7.095, 6.02], [-6.02, 7.095, 6.02], [2.007, 7.095, 6.02], [-4.013, 5.676, 6.02], [-8.027, 5.676, 6.02], [0.0, 5.676, 6.02], [-2.004, 8.597, 7.928], [0.01, 4.201, 8.001], [-3.977, 4.276, 8.05], [-6.011, 8.476, 8.026], [-4.04, 9.948, 8.049], [-2.005, 2.797, 8.073], [-1.953, 7.148, 9.828], [-0.021, 5.665, 9.957], [-3.928, 5.716, 10.056], [-6.003, 7.032, 10.015], [2.008, 7.069, 10.148], [-4.008, 11.291, 10.126], [-1.739, 8.445, 11.863], [-0.62, 4.76, 12.166], [-6.054, 8.457, 11.98], [-3.932, 4.505, 12.239], [-3.968, 9.901, 12.207], [-2.025, 2.463, 12.398], [-1.098, 6.645, 13.507], [0.156, 2.974, 13.472], [-3.462, 7.564, 13.833], [3.063, 6.372, 14.516], [-6.322, 6.873, 14.025], [-2.163, 4.294, 14.547], [2.524, 3.74, 14.157], [-4.529, 5.395, 14.463], [0.547, 5.12, 14.607], [0.895, 7.544, 14.495], [-3.154, 10.21, 14.426], [-1.13, 8.89, 14.544], [-4.888, 7.573, 15.901], [-4.09, 3.631, 16.715], [0.719, 2.867, 16.264], [1.17, 5.438, 17.066], [-2.73, 8.551, 16.378], [-0.86, 6.856, 16.328], [-0.343, 0.739, 17.12], [-6.121, 5.409, 16.648], [-4.796, 9.886, 16.516], [-3.371, 5.885, 16.753], [-2.157, 2.214, 16.785], [-1.362, 4.526, 17.053], [-2.763, 3.845, 19.24], [-4.282, 7.891, 18.491], [2.363, 6.313, 19.272], [-0.427, 2.84, 18.623], [-2.204, 6.428, 18.927], [-3.539, 10.305, 18.842], [-1.596, 8.884, 18.656], [-6.834, 6.889, 19.102], [-0.198, 5.114, 19.293], [1.859, 3.772, 18.802], [0.167, 7.337, 18.526], [-4.775, 5.474, 19.041], [-6.006, 4.818, 21.289], [0.694, 3.202, 21.202], [-0.65, 7.313, 21.093], [-3.664, 3.843, 21.843], [-5.336, 7.312, 20.96], [1.404, 5.622, 21.626], [-4.765, 9.836, 20.977], [-1.922, 2.287, 21.642], [-3.293, 6.037, 21.176], [-1.276, 4.764, 21.625], [-3.008, 8.287, 20.62], [-0.005, 0.776, 21.349]]}}], "notes_on_the_results": {"notes": ["at electron barriers under 0.28 eV the Fermi level is inside r²SCAN's own conduction band, whose electrons may hold the barrier up", "in 1 of its 3 cells the two crystals have mixed, so the interface isn't abrupt: the barrier there is that of the mixed layer found, and not of the contact's own crystal and face, and the interface energy includes the heat of that reaction, as far as this thin cell and short search let it go", "the search could add or remove atoms at the chemical potentials given, as if from a reservoir, and the interface energy includes what that gained; had the two crystals been their only source, with pure elements left over, the same cells would give 0.55 J/m², or less if those elements reacted in turn"]}, "run_times": ["structure search with the learned potential PET-MAD, 3 runs (100 to 155 atoms): 387 to 641 s each on 16 vCPUs (AMD EPYC, Intel Xeon).", "r²SCAN relaxation in our DFT code, 3 runs (100 to 155 atoms): 90 to 404 s each on 16 vCPUs (AMD EPYC, Intel Xeon).", "r²SCAN single point in our DFT code (148 atoms): 1,086 s on 16 vCPUs (AMD EPYC).", "r²SCAN single point in our DFT code (100 atoms): 139 s on 16 vCPUs (AMD EPYC).", "r²SCAN single point in our DFT code (155 atoms): 259 s on 60 vCPUs (AMD EPYC)."]}